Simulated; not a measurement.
{"formula": "CH6N8O5", "space_group": "P2_1/m", "property": "orbital make-up of the electronic states", "method": {"name": "r²SCAN+rVV10, with Löwdin's projections of the states", "program": "our DFT code", "known_error": "In our tests on 61 crystals, our DFT code and VASP agreed within 0.05 eV on a centre and 1 point on a share nine times in ten, but another choice of orbitals often changes a share by 10 to 60% of itself, and typically moves a centre by 0.1 eV, or by 0.3 for an early metal's d and 0.7 for a metal's p."}, "notes": ["Our DFT code projects the states on free atoms' orbitals, made orthogonal by Löwdin's method, and our own script averages over energy, so counts and shares are approximate.", "A shell's centre is the mean energy of the middle 80% of its filled states, over all its element's atoms, and its marks are the means around their 10% and 90% points. Its count includes its share of the bonds, so a formally empty shell has one too.", "What a shell has below the lowest energy that is counted, as in the 2s bands of N, O and F, is left out, so its count can be short.", "Energies are from the valence-band top, and states are counted down to −12 eV. A shell may have gaps between its marks, so its centre is a mean and needn't be a level. Weight in a distant band can pull a mark far out, and the centre too.", "The shares of the highest filled and the lowest empty state are means over any states that are degenerate with them. Those within 0.3 eV can differ, since a flatter band nearby can outweigh that state.", "The rest of the states lies in shells that aren't named, such as most elements' outer s, or in no orbital, as between the atoms.", "The remaining notes are on the crystal's structure and ground state.", "In a crystal of molecules, the gap in r²SCAN+rVV10 was typically 35 to 45% narrower than by G₀W₀ in our tests."], "structure": {"cell": {"a": 7.184, "b": 5.739, "c": 9.818, "beta": 110.46}, "sites": [["C", "2e", 0.094, 0.25, 0.1512], ["H", "2e", 0.034, 0.25, 0.7571], ["H", "2e", 0.2034, 0.25, 0.3713], ["H", "2e", 0.2539, 0.25, 0.0203], ["H", "2e", 0.2512, 0.25, 0.7635], ["H", "2e", 0.3965, 0.25, 0.2086], ["H", "2e", 0.9446, 0.25, 0.2943], ["O", "2e", 0.1698, 0.25, 0.8242], ["O", "2e", 0.3687, 0.25, 0.6057], ["O", "2e", 0.6893, 0.25, 0.7138], ["O", "2e", 0.6927, 0.25, 0.3113], ["O", "2e", 0.8822, 0.25, 0.5377], ["N", "2e", 0.0792, 0.25, 0.2809], ["N", "2e", 0.2626, 0.25, 0.1267], ["N", "2e", 0.5387, 0.25, 0.4637], ["N", "2e", 0.5414, 0.25, 0.6042], ["N", "2e", 0.5977, 0.25, 0.0094], ["N", "2e", 0.7173, 0.25, 0.4437], ["N", "2e", 0.7613, 0.25, 0.0291], ["N", "2e", 0.9306, 0.25, 0.0241]], "relaxed_in": "r²SCAN+rVV10", "starting_structure": "a measured one from the Crystallography Open Database"}, "values": {"filled_shells": {"C 2p": {"electrons_per_atom": 1.7, "centre_eV": -5.88, "lower_mark_eV": -9.0, "upper_mark_eV": -4.0}, "H 1s": {"electrons_per_atom": 0.4, "centre_eV": -6.79, "lower_mark_eV": -9.0, "upper_mark_eV": -4.9}, "O 2p": {"electrons_per_atom": 4.5, "centre_eV": -2.69, "lower_mark_eV": -7.5, "upper_mark_eV": -0.3}, "N 2p": {"electrons_per_atom": 2.9, "centre_eV": -4.68, "lower_mark_eV": -8.2, "upper_mark_eV": -0.3}}, "shares_within_0.3_eV_of_the_valence_band_top_percent": {"O 2p": 54, "N 2p": 45, "the rest": 1}, "shares_within_0.3_eV_of_the_conduction_band_bottom_percent": {"O 2p": 58, "N 2p": 39, "the rest": 2}, "shares_of_the_highest_filled_state_percent": {"N 2p": 71, "O 2p": 28, "the rest": 1}, "shares_of_the_lowest_empty_state_percent": {"O 2p": 59, "N 2p": 39, "the rest": 2}}, "ground_state": {"method": "r²SCAN+rVV10", "program": "our DFT code", "energy_above_hull_meV_per_atom": 498, "magnetic_order": "none"}, "run_times": {"this_property": ["Our DFT code, r²SCAN+rVV10 single point with density of states (40 atoms, 60 k-points, 540-point k-mesh for the density of states): 81 s on 16 vCPUs (Intel Xeon)."]}}